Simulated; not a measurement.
{"formula": "Na2Cd2TeO6", "space_group": "C2/m", "property": "relaxed structure and formation energy", "method": {"name": "r²SCAN", "program": "dft", "known_error": "On oxides and halides in our tests, it missed measured formation enthalpies by 0.07 eV per atom and volumes by 1% on average. Its competing phases and elements may have used any of our builds. Put on one zero, their energies agreed within 0.13 meV per atom in nine of ten, but about one magnetic run in fifty ended in another state."}, "notes": ["A learned potential took the relaxation's first steps, and DFT finished it. No distortion of lower symmetry was looked for, except any that an order of spins or orbitals brings, so the crystal may be unstable against one.", "The values with spin–orbit coupling rest on a further run, with no atom moved. All the others leave it out.", "The hull is built from a list of measured and predicted phases of these elements, in the same method. Most of those were relaxed by a learned potential and then loosely by DFT, which in a few left the potential's cell as it was.", "A label such as O1 counts that element's sites, in the structure's order.", "The formation energy is relative to bcc Na, hcp Cd, trigonal Te and O₂ molecules.", "Our list of phases has no other structure of this formula, so none was compared.", "The gap of an oxide of Zn, Cd, In or tetravalent Sn in r²SCAN is often half the real one."], "values": {"formation_energy_eV_per_atom": -1.474, "energy_above_hull_meV_per_atom": 26, "cohesive_energy_eV_per_atom": 3.62, "band_gap_eV": 2.1, "gap_is_direct": false, "least_direct_gap_eV": 2.18, "density_g_per_cm3": 5.46, "volume_Å3_per_atom": 13.67, "magnetic_order": "none", "formation_energy_with_spin_orbit_eV_per_atom": -1.466, "band_gap_with_spin_orbit_eV": 2.11, "least_direct_gap_with_spin_orbit_eV": 2.18, "dimensions_of_bonding": 3, "is_polar": false, "nearest_neighbours_Å": {"Te–O": 1.94, "Cd–O": 2.29, "Na–O": 2.4}, "neighbours": {"Na": "6 O (2 at 2.40, 2 at 2.41 and 2 at 2.60 Å) [NaO₆ octahedron, angles 70 to 101°]", "Cd": "6 O (4 at 2.29 and 2 at 2.39 Å) and 1 Cd at 3.09 Å [CdO₆ octahedron, angles 72 to 103°]", "Te": "6 O (2 at 1.94 and 4 at 1.96 Å) [TeO₆ octahedron]", "O1": "1 Te at 1.94 Å, 2 Cd at 2.29 Å and 2 Na at 2.40 Å", "O2": "1 Te at 1.96 Å, 2 Cd at 2.29 and 2.39 Å and 2 Na at 2.41 and 2.60 Å"}, "shortest_distances_of_other_pairs_Å": {"Na–Na": 3.24, "Na–Cd": 3.3}, "lowest_mixture_of_other_formulas": [{"formula": "Na4CdTeO6", "space_group": "C2", "share_of_atoms": 0.545, "formation_energy_eV_per_atom": -1.655, "structure_is_by_analogy": true}, {"formula": "Cd3TeO6", "space_group": "R-3", "share_of_atoms": 0.455, "formation_energy_eV_per_atom": -1.315, "structure_is_from": "OQMD"}], "energy_above_that_mixture_meV_per_atom": 26}, "structure": {"cell": {"a": 5.781, "b": 9.561, "c": 5.789, "beta": 110}, "sites": [["Na", "4g", 0, 0.1734, 0], ["Cd", "4h", 0, 0.3386, 0.5], ["Te", "2c", 0, 0, 0.5], ["O", "4i", 0.2076, 0, 0.2974], ["O", "8j", 0.2063, 0.1467, 0.7052]], "relaxed_in": "r²SCAN", "before_relaxation": {"source": "a calculated one, made by putting other elements into a structure from the Materials Project or the Crystallography Open Database and relaxing it with the learned potential PET-OMat", "space_group": "C2/m", "cell": {"a": 5.873, "b": 9.698, "c": 5.896, "beta": 109.59}, "sites": [["Na", "4g", 0, 0.1707, 0], ["Cd", "4h", 0, 0.3381, 0.5], ["Te", "2c", 0, 0, 0.5], ["O", "4i", 0.2087, 0, 0.2984], ["O", "8j", 0.204, 0.1465, 0.7049]]}}, "notes_on_the_results": {"notes": ["Through its 6 O, Na shares edges with 3 Na, 4 Cd and 2 Te, and corners with 4 Cd and 2 Te. Through its 6 O, Cd shares edges with 4 Na, 3 Cd and 3 Te, and corners with 4 Na. Through its 6 O, Te shares edges with 4 Na and 6 Cd, and corners with 4 Na.", "The relaxed crystal is itself among the listed phases, one from OQMD.", "No moments survive from a start with parallel spins.", "The band gap is indirect, from the zone-boundary point k = (0, 1, 0) to Γ. The least direct gap lies at Γ. Here k is in the reciprocal axes of the conventional cell."]}, "run_times": {"relaxation_and_ground_state": ["The learned potential PET-MAD, first guess at the structure, which DFT may not use (11 atoms): 13 s on 4 vCPUs (AMD EPYC).", "r²SCAN single point, 3 runs (11 atoms): from 4 s (36 k-points) to 12 s (256 k-points) on 4 vCPUs (Intel Xeon 6975P-C), summing to 27 s.", "r²SCAN relaxation (11 atoms, 4×4×4 k-mesh, 6 steps): 4 s on one H100 GPU.", "r²SCAN single point with band energies, 3 runs (11 atoms, 4×4×4 k-mesh): from 5 s (bands at 25 k-points) to 20 s (bands at 144 k-points) on 4 vCPUs (Intel Xeon 6975P-C), summing to 31 s.", "r²SCAN+SOC single point with band energies (11 atoms, 36 k-points, bands at 12 k-points): 13 s on 4 vCPUs (Intel Xeon 6975P-C).", "Together these used 5.6 vCPU-minutes and 4 s of an H100."]}}